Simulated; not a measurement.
{"formula": "Sr2YGaCr2O7", "space_group": "Ima2", "property": "magnetic ordering temperature, exchange couplings and magnons", "method": {"name": "r²SCAN linear response, with a classical Monte Carlo", "program": "The DFT code and UppASD 6.0.2"}, "notes": ["The spins are turned slightly, with all the electrons free to relax, and the energy is mapped on E = −Σ J e·e over pairs of unit vectors, so a positive J favours parallel spins.", "The response leaves out the U with which the crystal was relaxed.", "The Curie–Weiss temperature is much rougher than an ordering temperature, and can have the wrong sign where couplings compete.", "A coupling's neighbours are the number of such pairs that an atom of its first site has, on average.", "With the same couplings, quantum spins S would have mean-field and Curie–Weiss temperatures (S + 1)/S times as large as these classical ones.", "The remaining notes are on the crystal's structure and ground state.", "In our tests on oxides, the gap in r²SCAN with a U missed measured ones by 0.5 eV on average, and was about as often too wide as too narrow.", "r²SCAN+U can choose the wrong magnetic order, or give one to a crystal that really has none."], "caution": "Some of these results are doubtful; see the notes after them.", "values": {"neel_temperature_K": 367, "mean_field_temperature_K": 1060, "curie_weiss_temperature_K": -1180, "model_keeps_the_order": true, "magnon_bandwidth_meV": null, "mean_spins_with_what_they_induce_μB": {"Cr": 3.48}, "chief_couplings": [{"pair": "Cr–Cr", "distance_Å": 3.1, "neighbours": 1, "spins": "opposed", "J_meV": -161.4}, {"pair": "Cr–Cr", "distance_Å": 3.91, "neighbours": 2, "spins": "opposed", "J_meV": -34.1}, {"pair": "Cr–Cr", "distance_Å": 3.92, "neighbours": 2, "spins": "opposed", "J_meV": -30.0}, {"pair": "Cr–Cr", "distance_Å": 4.99, "neighbours": 4, "spins": "parallel", "J_meV": -3.5}, {"pair": "Cr–Cr", "distance_Å": 8.19, "neighbours": 1, "spins": "parallel", "J_meV": -0.37}]}, "structure": {"cell": {"a": 22.565, "b": 5.592, "c": 5.477}, "sites": [["Sr", "8c", 0.1524, 0.0198, 0], ["Y", "4a", 0, 0, 0.0059], ["Ga", "4b", 0.25, 0.5703, 0.9692], ["Cr", "8c", 0.0686, 0.5009, 0.0086], ["O", "4b", 0.25, 0.6297, 0.6281], ["O", "8c", 0.0646, 0.2265, 0.2348], ["O", "8c", 0.0675, 0.7252, 0.2843], ["O", "8c", 0.1757, 0.0473, 0.5298]], "relaxed_in": "r²SCAN+U (U = 1 eV on Cr)", "starting_structure": "a calculated one from the Materials Project"}, "ground_state": {"method": "r²SCAN+U", "program": "dft", "energy_above_hull_meV_per_atom": 58, "magnetic_order": "antiferromagnetic"}, "notes_on_the_results": {"notes": ["These values belong to the calculated collinear order, which may well not be the real one, and another order would have others. With no atom moved, an order that alternates from cell to cell lies 0.7 meV per Cr lower than the order that the search found.", "In this calculation it is an insulator.", "All of one atom's couplings add up to: Cr +273 meV. In such a sum each counts as positive where it favours this order. The model fades them out between 7 and 14 Å, and each sum is of the faded ones, though the chief couplings are given whole. In the model, parallel spins lie 289 meV per spin above this order, with the structure held.", "Cooled in UppASD, the model ends in another collinear order, 0.28 meV per spin below this order. That gain is only 0.2% of the cooled state's energy. In that state the Cr–Cr pairs at 8.19 Å that are parallel in this order have a mean cosine of −1.00, and the Cr–Cr pairs at 11.28 Å that are opposed in this order have a mean cosine of +1.00. It differs only in how its layers are stacked, so it counts as the same. But the DFT code, with all the couplings that its k-mesh gives and none faded out, warned that the order is unstable. So it is doubtful that the order holds, though the model keeps it.", "In one direction its order has next to no stiffness, since its layers or chains are hardly coupled or since couplings cancel, and a lone layer or chain of such spins never quite orders. So the Monte Carlo's figure is only an estimate: the temperature at which the order spreads across the finite sample that was simulated, or across one of its layers. Whether and where the real crystal orders would depend on its anisotropy and on quantum fluctuations, which are left out.", "Since this order isn't stable in the model, it has no magnons.", "The response is on a k-mesh of 64 points, with a smearing of 0.05 eV.", "For Cr, Mn, Fe and Ni, r²SCAN's couplings are usually too strong (judging by Alaei et al., arXiv:2504.15764). Classical spins order too low, which partly hides that in the temperature."]}, "run_times": {"this_property": ["r²SCAN single point (26 atoms, 48 k-points, spin-polarised, light settings): 17 s on 16 vCPUs (AMD EPYC).", "r²SCAN single point with exchange couplings (26 atoms, 64 k-points, spin-polarised): 4.8 min on 16 vCPUs (Intel Xeon).", "UppASD, classical Heisenberg Monte Carlo temperature scan with the model's ground state (4 spins and 256 couplings per cell, supercells of some thousands of spins): 9.0 min on 2 vCPUs (AMD EPYC).", "Together these used 1.7 vCPU-hours."]}}